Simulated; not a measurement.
{"formula": "Mg2RuSi", "space_group": "P6_3/mmc", "property": "Bader charges", "method": {"name": "r²SCAN, with Bader's analysis of the density", "program": "our DFT code", "known_error": "In our tests on over 100 crystals, our DFT code's and VASP's mean charges of an element differed by 0.01 e in the median, and by about 0.3 e at most, in perchlorates, where our DFT code's match a calculation with all the electrons."}, "notes": ["A Bader charge is not an oxidation state: in a salt it's usually smaller, and in an alloy it also counts how the atoms share the space.", "Our own script averages the atoms' charges, and gives any maximum of the density on a bond between two like atoms of a non-metal or metalloid to those atoms.", "Electrons between the atoms, as in an electride, count as an atom's unless the density has a maximum there."], "values": {"mean_charges_e": {"Mg": 1.52, "Ru": -2.77, "Si": -0.27}, "mean_basin_volumes_Å3": {"Mg": 6.5, "Ru": 34.1, "Si": 20.1}}, "structure": {"cell": {"a": 4.138, "c": 9.085}, "sites": [["Mg", "4f", "1/3", "2/3", 0.584], ["Ru", "2c", "1/3", "2/3", 0.25], ["Si", "2b", 0, 0, 0.25]], "relaxed_in": "r²SCAN", "starting_structure": "a calculated one from the Alexandria database"}, "ground_state": {"method": "r²SCAN", "program": "our DFT code", "energy_above_hull_meV_per_atom": 45, "magnetic_order": "none"}, "run_times": {"this_property": ["Our DFT code, r²SCAN single point with Bader charges (8 atoms, 864 k-points): 17 s on 4 vCPUs (AMD EPYC)."]}}